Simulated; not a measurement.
{"formula": "CaCoTeO6", "space_group": "C2", "property": "relaxed structure and formation energy", "method": {"name": "r²SCAN+U (U = 2.3 eV on Co)", "program": "dft", "known_error": "On oxides and halides with a U in our tests, it missed measured formation enthalpies by 0.03 eV per atom and volumes by 1% on average. Its competing phases and elements may have used any of our builds. Put on one zero, their energies agreed within 0.13 meV per atom in nine of ten, but about one magnetic run in fifty ended in another state."}, "notes": ["A learned potential took the relaxation's first steps, and DFT finished it. No distortion of lower symmetry was looked for, except any that an order of spins or orbitals brings, so the crystal may be unstable against one.", "The values with spin–orbit coupling rest on a further run, with no atom moved and the spins started along c. All the others leave it out.", "The hull is built from a list of measured and predicted phases of these elements, in the same method. Most of those were relaxed by a learned potential and then loosely by DFT, which in a few left the potential's cell as it was.", "The energies of the metals with a U, and of O₂, F₂ and Cl₂, each have a shift that is fitted to measured formation enthalpies.", "A label such as O1 counts that element's sites, in the structure's order.", "The crystal's structure is within 0.1 Å of space group P312.", "The formation energy is relative to fcc Ca, Co's fitted energy, trigonal Te and O₂'s fitted energy.", "In our tests on oxides, the gap in r²SCAN with a U missed measured ones by 0.5 eV on average, and was about as often too wide as too narrow.", "r²SCAN+U can choose the wrong magnetic order, or give one to a crystal that really has none.", "With a U, an order of the d orbitals can distort a crystal far more than it really does."], "caution": "Some of these results are doubtful; see the notes after them.", "values": {"formation_energy_eV_per_atom": -1.707, "energy_above_hull_meV_per_atom": 7, "band_gap_eV": 1.67, "gap_is_direct": false, "least_direct_gap_eV": 1.68, "density_g_per_cm3": 4.87, "volume_Å3_per_atom": 12.22, "magnetic_order": "ferromagnetic", "kind_of_order_is_decided_in_this_method": false, "net_moment_μB_per_formula_unit": 1.0, "formation_energy_with_spin_orbit_eV_per_atom": -1.699, "band_gap_with_spin_orbit_eV": 1.66, "dimensions_of_bonding": 3, "is_polar": false, "nearest_neighbours_Å": {"Co–O": 1.83, "Te–O": 1.91, "Ca–O": 2.37}, "neighbours": {"Ca": "6 O (2 at 2.37, 2 at 2.38 and 2 at 2.40 Å) [CaO₆ octahedron, angles 85 to 96°]", "Co": "6 O (2 at 1.83 and 4 at 1.90 Å) [CoO₆ octahedron, angles 81 to 98°]", "Te": "6 O (2 at 1.91, 2 at 1.92 and 2 at 1.95 Å) [TeO₆ octahedron, angles 80 to 97°]", "O1": "1 Co at 1.90 Å, 1 Te at 1.92 Å (Co–O–Te 100°) and 1 Ca at 2.38 Å", "O2": "1 Co at 1.83 Å, 1 Te at 1.95 Å (Co–O–Te 99°) and 1 Ca at 2.40 Å", "O3": "1 Co at 1.90 Å, 1 Te at 1.91 Å (Co–O–Te 98°) and 1 Ca at 2.37 Å"}, "shortest_distances_of_other_pairs_Å": {"Ca–Co": 3.81}, "lowest_mixture_of_other_formulas": [{"formula": "CaTeO4", "space_group": "Pbcn", "share_of_atoms": 0.667, "formation_energy_eV_per_atom": -2.062, "structure_is_from": "the Materials Project"}, {"formula": "Co3O4", "space_group": "Fd-3m", "share_of_atoms": 0.259, "formation_energy_eV_per_atom": -1.309, "structure_is_from": "the Materials Project"}, {"formula": "O2", "share_of_atoms": 0.074}], "energy_above_that_mixture_meV_per_atom": 7}, "structure": {"cell": {"a": 5.028, "b": 8.603, "c": 5.085, "beta": 90.57}, "sites": [["Ca", "2a", 0, 0, 0], ["Co", "2b", 0, 0.6699, 0.5], ["Te", "2b", 0, 0.331, 0.5], ["O", "4c", 0.129, 0.5019, 0.7071], ["O", "4c", 0.1795, 0.8087, 0.7086], ["O", "4c", 0.1908, 0.1835, 0.7113]], "relaxed_in": "r²SCAN+U (U = 2.3 eV on Co)", "before_relaxation": {"source": "a guess, made by putting other elements into a structure that a learned potential had relaxed, and scaling its cell", "space_group": "P312", "cell": {"a": 5.11, "c": 5.105}, "sites": [["Ca", "1a", 0, 0, 0], ["Co", "1d", "1/3", "2/3", 0.5], ["Te", "1f", "2/3", "1/3", 0.5], ["O", "6l", 0.0027, 0.373, 0.7109]]}}, "notes_on_the_results": {"notes": ["Another state ties with parallel spins, which are shown by convention.", "The crystal's relaxation began in space group P312 with 9 atoms in the primitive cell, and didn't keep that symmetry.", "Through its 6 O, Ca shares corners with 6 Co and 6 Te. Through its 6 O, Co shares edges with 3 Te, and corners with 6 Ca. Through its 6 O, Te shares edges with 3 Co, and corners with 6 Ca.", "Another structure of this formula, one from Alexandria in space group P-31c, lies 1 meV per atom below the crystal, which counts as a tie, and has nearly the same volume.", "The magnetic order is undecided, since the lowest states are too close to rank with confidence.", "The gap depends on the order: in r²SCAN+U and on the same k-points, another state, with opposed spins and no net moment, has a gap that is 0.07 eV wider.", "Occupations of the d shells' natural orbitals, out of 1 for each spin, with U = 2.3 eV on Co: Co, majority 1.00 × 2, 0.99, 0.53, 0.50 and minority 0.99 × 2, 0.48, 0.35, 0.22.", "The electrons with a U may settle in several states, and this is the lowest that a search found in this cell. The orbitals with a U have less symmetry than the starting structure, and the atoms were free to follow.", "The band gap is indirect, from the zone-boundary point k = (0, 1, 0) to Γ. Both edges of the gap belong to the minority spin. The least direct gap within one spin lies at the zone-boundary point k = (0, 1, 0). Here k is in the reciprocal axes of the conventional cell."]}, "run_times": {"relaxation_and_ground_state": ["The learned potential PET-OMat, first guess at the structure, which DFT may not use (9 atoms): 11 s on 4 vCPUs (Intel Xeon).", "r²SCAN+U single point, 26 runs: from 9 s (9 atoms, 96 k-points, light settings) to 76 s (9 atoms, 8×8×8 k-mesh, spin-polarised) on 4 vCPUs, summing to 12 min.", "r²SCAN+U single point, 9 runs (spin-polarised): from 14 s (18 atoms, 48 k-points, light settings) to 74 s (18 atoms, 180 k-points) on 16 vCPUs (AMD EPYC), summing to 3.6 min.", "r²SCAN+U search for the lowest filling of the orbitals, 3 runs (9 atoms, 3×3×3 k-mesh, spin-polarised, light settings): 17 s to 3.9 min each on 4 vCPUs, summing to 5.4 min.", "r²SCAN+U relaxation (9 atoms, 96 k-points, spin-polarised, 10 steps): 65 s on 4 vCPUs (AMD EPYC).", "r²SCAN+U relaxation, 7 runs (spin-polarised): from 14 s (9 atoms, 90 k-points, 7 steps) to 62 s (18 atoms, 72 k-points, 9 steps) on 16 vCPUs (AMD EPYC), summing to 3.3 min.", "r²SCAN+U single point with band energies, 3 runs (9 atoms, 360 k-points, spin-polarised): from 13 s (bands at 15 k-points) to 25 s (bands at 152 k-points) on 16 vCPUs (AMD EPYC), summing to 55 s.", "r²SCAN+U single point with band energies (9 atoms, 60 k-points, bands at 18 k-points, spin-polarised): 19 s on 4 vCPUs (AMD EPYC).", "r²SCAN+U+SOC single point with band energies (9 atoms, 60 k-points, bands at 18 k-points): 46 s on 16 vCPUs (AMD EPYC).", "Together these used 3.6 vCPU-hours."]}}